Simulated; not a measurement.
{"formula": "Mo2C", "space_group": "Pbcn", "property": "vacancy", "of": {"defect": "C vacancy", "charge": 0}, "method": {"name": "r²SCAN supercell, relaxed in a fixed cell", "program": "dft", "known_error": "In 25 pure metals the vacancy's energy was 0.3 eV from the measured one on average and up to 1.1 eV off; no alloy or metallic compound was checked, and of magnetic compounds only two oxides, whose O vacancies were 0.3 and 0.9 eV too high."}, "notes": ["It is in a supercell of 48 atoms that repeats every 9.3 Å.", "In the compound the chemical potential of C is at most its element's, and wherever it is lower, the vacancy costs less by as much."], "values": {"formation_energy_with_its_atom_put_in_its_element_eV": 0.96, "the_same_with_no_atom_moved_eV": 1.15, "element_as": "graphite (space group P6_3/mmc)", "change_of_net_moment_muB": 0.0}, "structure": {"cell": {"a": 4.722, "b": 6.056, "c": 5.209}, "sites": [["Mo", "8d", 0.2455, 0.1223, 0.0794], ["C", "4c", 0, 0.3776, 0.25]], "relaxed_in": "r²SCAN", "starting_structure": "a calculated one from the Materials Project"}, "ground_state": {"method": "r²SCAN", "program": "dft", "energy_above_hull_meV_per_atom": 0, "magnetic_order": "none"}, "notes_on_the_results": {"notes": ["Relaxing moves the nearest atoms: 6 Mo by 0.06 Å inwards on average.", "A learned potential (PET-OMat) gave DFT its first guess, and found no other low minimum by pushing the atoms around this vacancy."]}, "run_times": {"this_property": ["The learned potential PET-OMat, relaxations of a supercell with a vacancy (47 atoms, 1 defect position): 25 s on 16 vCPUs (AMD EPYC).", "r²SCAN relaxation in a fixed cell, 2 runs (3×3×3 k-mesh): 2.1 min (47 atoms, 5 steps) and 2.6 min (48 atoms, 4 steps) on 16 vCPUs.", "r²SCAN single point, 5 runs: from 12 s (12 atoms, 1,024 k-points) to 2.4 min (47 atoms, 256 k-points) on 16 vCPUs, summing to 6.3 min.", "r²SCAN single point (12 atoms, 108 k-points): 4 s on 4 vCPUs (AMD EPYC).", "Together these used 3.0 vCPU-hours.", "Its runs, timed or not, include those on the perfect crystal, but not any shared ones behind its element's energy."]}}